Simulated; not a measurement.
{"material": "amorphous Al₂Mg₂O₅ on Ge", "family": "amorphous insulators on silicon, germanium and other cubic channels", "design": {"channel": "Ge", "host": "Mg", "guest": "Al", "share": 0.5, "nitrogen": 0}, "what": "one periodic stack of amorphous Al₂Mg₂O₅ and Ge(001), with two interfaces", "formula": "Al34Mg34Ge88O101", "method": "A stack is periodic, with two abrupt interfaces on Ge(001), and has no native oxide, interlayer, hydrogen or fixed charge. The insulator has just enough extra anions to take the electrons of the faces' cut bonds. The insulator was melted and quenched between the faces by the learned potential PET-MAD, with every mass set to 25 u, under restraints that keep the channel whole, its back bonds free of anions, the anions apart and the film unpolarised. Then r²SCAN relaxed it for up to about eight steps at one k-point, with the channel's inner planes held, and lined up the two sides by the potentials at their atoms. The insulator's edges are medians over 6 cells of the glass alone, which PET-MAD quenched and r²SCAN relaxed. They are from PBE0 with 1/ε∞ of exact exchange, in one snapshot of PET-MAD's zero-point and 300 K vibrations. The channel's edges are HSE06's at r²SCAN's lattice, with the valence edge raised as spin–orbit coupling raises r²SCAN's. The code is our DFT code, but for the channel's lattice and spin–orbit shift and the glass's ε∞, which are VASP's.", "check_against_measurements": {"summary": "This method failed its check, against internal photoemission from one group on 12 channels and photoemission from seven groups on silicon. Between channels, a change in the insulator's conduction edge over the channel's valence edge was 0.68 eV off (root mean square), where 0.5 was allowed and predicting no change gives 0.70. A change of insulator was 0.69 eV off for electrons, against 0.64, and 0.87 for holes, against 0.92. Without silica, both were about twice as far off as predicting no change. Against internal photoemission, the conduction edges of insulators other than silica lay 0.5 eV too low on silicon, on average, and 0.5 eV too high on germanium. Barriers for holes were 0.7 eV too high on average, and Al₂O₃'s and HfO₂'s on silicon 0.9 to 2.3 eV too high. Nine of the alloy channels weren't compared, SiGe among them. The channel's gap, which the barrier for electrons subtracts, is unchecked, as are the density, the permittivity and the bonds.", "properties": {}}, "caveats": ["The potential feels no long-range field, and it sets where the ions near the interface end up, and so the interface's dipole. Melting eight pairs again in r²SCAN moved their mean barriers by up to 0.7 eV, and the standard errors leave that out.", "A stack has a gap if r²SCAN gives it over 0.3 eV at its one k-point. The others are averaged in, and the mean is unsound if they are the majority.", "By our own rule, a cell is partly crystallised if its cations' strongest Bragg peak is over half a perfect crystal's. Glassy ones have 0.15 to 0.4 of it, and some lie between.", "The hybrid's gaps of these glasses can miss those of real films by about 2 eV either way. Silica's is 9.9 eV against a measured 8.9 (Afanas'ev and Stesmans, 2000)."], "against_photoemission": "This very pair wasn't compared. In the check's Al₂O₃ on Ge, the insulator's conduction edge over the channel's valence edge is 0.58 eV above one group's measured value, and the barrier for holes is 0.48 eV above what follows from that group's gap of the insulator. This design may miss by another amount.", "this_stack": {"electron_barrier_ev": 3.165, "hole_barrier_ev": 2.811, "r2scan_gap_at_one_k_point_ev": 0.29}, "mean_of_all_stacks": {"electron_barrier_ev": 2.517, "hole_barrier_ev": 3.456, "percent_with_a_gap": 90.0}, "partly_crystallised": false, "strongest_bragg_peak_of_the_cations": 0.195, "mean_atom_of_the_channel_faces": {"bonds_to_insulator_anions": 2.125, "bonds_to_insulator_cations": 0.188, "bonds_along_the_face": 0.0, "share_with_under_four_bonds": 0.062}, "largest_force_left_ev_angstrom": 0.038, "quench_ps": 13.8, "structure_from_learned_potential": {"lattice_angstrom": [[11.361, 0.0, 0.0], [0.0, 11.361, 0.0], [0.0, 0.0, 31.729]], "sites_fractional": [["Ge", 0.9896, 0.0166, 0.466], ["Ge", 0.2823, 0.2605, 0.4388], ["Ge", 0.0099, 0.4817, 0.4469], ["Ge", 0.2405, 0.7823, 0.439], ["Ge", 0.4636, 0.982, 0.4532], ["Ge", 0.7896, 0.267, 0.4434], ["Ge", 0.4646, 0.4973, 0.4353], ["Ge", 0.7542, 0.7262, 0.4597], ["Ge", 0.1288, 0.3673, 0.3991], ["Ge", 0.3881, 0.1183, 0.3972], ["Ge", 0.1097, 0.9137, 0.4029], ["Ge", 0.3525, 0.6358, 0.3949], ["Ge", 0.635, 0.3867, 0.4047], ["Ge", 0.8827, 0.1094, 0.4032], ["Ge", 0.6204, 0.8607, 0.4127], ["Ge", 0.89, 0.6314, 0.4076], ["Ge", 0.997, 0.2428, 0.3577], ["Ge", 0.2514, 0.0036, 0.3559], ["Ge", 0.0062, 0.7604, 0.3605], ["Ge", 0.2431, 0.4963, 0.3544], ["Ge", 0.513, 0.2565, 0.3583], ["Ge", 0.7419, 0.9923, 0.3621], ["Ge", 0.5015, 0.7522, 0.359], ["Ge", 0.759, 0.5099, 0.36], ["Ge", 0.125, 0.125, 0.3133], ["Ge", 0.375, 0.375, 0.3133], ["Ge", 0.125, 0.625, 0.3133], ["Ge", 0.375, 0.875, 0.3133], ["Ge", 0.625, 0.125, 0.3133], ["Ge", 0.875, 0.375, 0.3133], ["Ge", 0.625, 0.625, 0.3133], ["Ge", 0.875, 0.875, 0.3133], ["Ge", 0.0, 0.0, 0.2685], ["Ge", 0.25, 0.25, 0.2685], ["Ge", 0.0, 0.5, 0.2685], ["Ge", 0.25, 0.75, 0.2685], ["Ge", 0.5, 0.0, 0.2685], ["Ge", 0.75, 0.25, 0.2685], ["Ge", 0.5, 0.5, 0.2685], ["Ge", 0.75, 0.75, 0.2685], ["Ge", 0.125, 0.375, 0.2238], ["Ge", 0.375, 0.125, 0.2238], ["Ge", 0.125, 0.875, 0.2238], ["Ge", 0.375, 0.625, 0.2238], ["Ge", 0.625, 0.375, 0.2238], ["Ge", 0.875, 0.125, 0.2238], ["Ge", 0.625, 0.875, 0.2238], ["Ge", 0.875, 0.625, 0.2238], ["Ge", 0.0, 0.25, 0.179], ["Ge", 0.25, 0.0, 0.179], ["Ge", 0.0, 0.75, 0.179], ["Ge", 0.25, 0.5, 0.179], ["Ge", 0.5, 0.25, 0.179], ["Ge", 0.75, 0.0, 0.179], ["Ge", 0.5, 0.75, 0.179], ["Ge", 0.75, 0.5, 0.179], ["Ge", 0.125, 0.125, 0.1343], ["Ge", 0.375, 0.375, 0.1343], ["Ge", 0.125, 0.625, 0.1343], ["Ge", 0.375, 0.875, 0.1343], ["Ge", 0.625, 0.125, 0.1343], ["Ge", 0.875, 0.375, 0.1343], ["Ge", 0.625, 0.625, 0.1343], ["Ge", 0.875, 0.875, 0.1343], ["Ge", 0.0013, 0.9993, 0.0833], ["Ge", 0.2644, 0.2361, 0.0915], ["Ge", 0.0108, 0.4958, 0.0895], ["Ge", 0.2479, 0.75, 0.0857], ["Ge", 0.5106, 0.9886, 0.0889], ["Ge", 0.7552, 0.243, 0.0914], ["Ge", 0.4952, 0.5004, 0.0888], ["Ge", 0.7631, 0.7434, 0.0896], ["Ge", 0.1452, 0.3619, 0.049], ["Ge", 0.3907, 0.1204, 0.045], ["Ge", 0.1229, 0.8656, 0.0336], ["Ge", 0.3676, 0.6167, 0.0395], ["Ge", 0.6271, 0.3668, 0.0504], ["Ge", 0.8835, 0.1467, 0.0399], ["Ge", 0.6525, 0.8778, 0.0437], ["Ge", 0.9083, 0.639, 0.0436], ["Ge", 0.9968, 0.3157, 0.9949], ["Ge", 0.2738, 0.9966, 0.9972], ["Ge", 0.9845, 0.7665, 0.9693], ["Ge", 0.2321, 0.4862, 0.9918], ["Ge", 0.5183, 0.2461, 0.9993], ["Ge", 0.737, 0.057, 0.9889], ["Ge", 0.5536, 0.7006, 0.0084], ["Ge", 0.7722, 0.4917, 0.0171], ["O", 0.7096, 0.0095, 0.5421], ["Al", 0.466, 0.4586, 0.5748], ["Al", 0.2555, 0.3089, 0.6839], ["O", 0.7993, 0.8205, 0.4988], ["O", 0.9649, 0.5863, 0.8005], ["Mg", 0.6063, 0.0986, 0.7772], ["Al", 0.5545, 0.251, 0.6021], ["Al", 0.0888, 0.8573, 0.8828], ["O", 0.8782, 0.045, 0.8063], ["O", 0.0458, 0.2425, 0.9488], ["O", 0.6748, 0.9483, 0.9504], ["Mg", 0.214, 0.6408, 0.9107], ["O", 0.9966, 0.8928, 0.9286], ["Mg", 0.7381, 0.8442, 0.6442], ["Mg", 0.7873, 0.6478, 0.7992], ["O", 0.0952, 0.0059, 0.8637], ["Al", 0.8162, 0.0364, 0.7564], ["O", 0.2025, 0.2691, 0.8767], ["Al", 0.8236, 0.9141, 0.9255], ["O", 0.1642, 0.2608, 0.5509], ["O", 0.6983, 0.946, 0.7764], ["Al", 0.7762, 0.1494, 0.5452], ["Mg", 0.7057, 0.356, 0.777], ["O", 0.8816, 0.4002, 0.5403], ["Al", 0.3017, 0.6443, 0.8139], ["O", 0.2398, 0.7063, 0.5451], ["O", 0.4391, 0.3463, 0.8728], ["Mg", 0.2951, 0.8654, 0.535], ["Mg", 0.2948, 0.3932, 0.8347], ["O", 0.4454, 0.6966, 0.8219], ["Mg", 0.0231, 0.006, 0.5776], ["Al", 0.2463, 0.8144, 0.7401], ["Al", 0.5169, 0.7631, 0.5856], ["Al", 0.5695, 0.5786, 0.5127], ["O", 0.6338, 0.1677, 0.9729], ["Al", 0.5345, 0.8899, 0.9451], ["O", 0.342, 0.8822, 0.4697], ["O", 0.6677, 0.8115, 0.585], ["O", 0.3126, 0.4753, 0.5866], ["Al", 0.9949, 0.1006, 0.8336], ["O", 0.5291, 0.6141, 0.5647], ["O", 0.423, 0.2922, 0.5681], ["Al", 0.7874, 0.8917, 0.8209], ["O", 0.559, 0.4012, 0.7479], ["O", 0.4651, 0.134, 0.7422], ["O", 0.7359, 0.1592, 0.7407], ["O", 0.6059, 0.1206, 0.8737], ["O", 0.9275, 0.7998, 0.6659], ["Mg", 0.7261, 0.1518, 0.6793], ["O", 0.6582, 0.5791, 0.9906], ["O", 0.9499, 0.1892, 0.8768], ["Mg", 0.0421, 0.568, 0.8531], ["O", 0.2243, 0.8092, 0.9026], ["Mg", 0.2301, 0.0725, 0.6613], ["Al", 0.5235, 0.0567, 0.6477], ["Mg", 0.9536, 0.7174, 0.6069], ["O", 0.0967, 0.4905, 0.4923], ["Al", 0.0337, 0.7316, 0.7946], ["Mg", 0.9408, 0.5441, 0.7421], ["O", 0.3117, 0.2767, 0.7876], ["O", 0.9079, 0.8753, 0.5802], ["Al", 0.7102, 0.4824, 0.8737], ["O", 0.0179, 0.4385, 0.8912], ["Mg", 0.7076, 0.65, 0.9373], ["O", 0.6845, 0.2473, 0.572], ["Mg", 0.4567, 0.2595, 0.5083], ["O", 0.0096, 0.6267, 0.5535], ["O", 0.3854, 0.359, 0.7071], ["Al", 0.2022, 0.1791, 0.7656], ["O", 0.0326, 0.4053, 0.6076], ["O", 0.3045, 0.5211, 0.9432], ["Mg", 0.7209, 0.3746, 0.5326], ["Al", 0.0582, 0.293, 0.8949], ["O", 0.6931, 0.5052, 0.8183], ["O", 0.8422, 0.4008, 0.7458], ["O", 0.2077, 0.0509, 0.9502], ["Al", 0.0726, 0.4939, 0.6512], ["O", 0.7002, 0.328, 0.8799], ["O", 0.8283, 0.775, 0.9539], ["O", 0.1328, 0.7155, 0.4697], ["O", 0.1786, 0.9975, 0.5429], ["O", 0.6495, 0.7044, 0.6607], ["O", 0.5516, 0.7393, 0.9531], ["O", 0.7029, 0.6018, 0.4878], ["O", 0.4637, 0.6049, 0.4751], ["Mg", 0.0334, 0.071, 0.9325], ["Al", 0.269, 0.3215, 0.5863], ["O", 0.0375, 0.6522, 0.9346], ["Mg", 0.7751, 0.1557, 0.8921], ["Mg", 0.3911, 0.8225, 0.6757], ["Mg", 0.0111, 0.9594, 0.6768], ["O", 0.4388, 0.3085, 0.9572], ["Al", 0.4992, 0.0163, 0.861], ["O", 0.1115, 0.6373, 0.6323], ["Al", 0.8336, 0.399, 0.6909], ["Mg", 0.4627, 0.459, 0.9214], ["O", 0.8031, 0.943, 0.8732], ["O", 0.3643, 0.0795, 0.8782], ["O", 0.5043, 0.0708, 0.4983], ["Al", 0.3951, 0.0112, 0.7647], ["Mg", 0.6808, 0.5603, 0.626], ["O", 0.8936, 0.956, 0.7199], ["Mg", 0.1112, 0.732, 0.6823], ["O", 0.6968, 0.4831, 0.6827], ["O", 0.3943, 0.8718, 0.7405], ["Mg", 0.3064, 0.5263, 0.7218], ["O", 0.3426, 0.5198, 0.7829], ["O", 0.8693, 0.4144, 0.9756], ["O", 0.2238, 0.5633, 0.8539], ["O", 0.3974, 0.3632, 0.4565], ["O", 0.0602, 0.0711, 0.6342], ["Al", 0.4501, 0.2876, 0.7585], ["O", 0.5192, 0.0909, 0.5918], ["O", 0.04, 0.7456, 0.851], ["O", 0.4023, 0.9365, 0.9684], ["O", 0.6632, 0.9957, 0.6591], ["O", 0.8432, 0.2684, 0.6606], ["Al", 0.125, 0.6355, 0.5181], ["O", 0.5585, 0.4176, 0.6167], ["O", 0.0785, 0.4666, 0.9741], ["O", 0.2025, 0.7494, 0.7893], ["O", 0.8961, 0.8128, 0.7886], ["O", 0.302, 0.185, 0.4876], ["O", 0.4676, 0.8732, 0.5487], ["O", 0.401, 0.7438, 0.6211], ["Mg", 0.5249, 0.5449, 0.7856], ["Al", 0.9375, 0.5015, 0.5748], ["Mg", 0.0017, 0.2915, 0.5228], ["O", 0.9132, 0.3581, 0.4578], ["O", 0.256, 0.0405, 0.7832], ["O", 0.9246, 0.1532, 0.5609], ["O", 0.57, 0.2522, 0.804], ["Al", 0.5694, 0.2676, 0.8585], ["Al", 0.7786, 0.8678, 0.5511], ["Mg", 0.9726, 0.2325, 0.6201], ["Mg", 0.3448, 0.2308, 0.9104], ["O", 0.4974, 0.8855, 0.8913], ["O", 0.3891, 0.9938, 0.6597], ["Mg", 0.2673, 0.6423, 0.6011], ["O", 0.8501, 0.0657, 0.9455], ["O", 0.0908, 0.1833, 0.8032], ["O", 0.0668, 0.1529, 0.4822], ["O", 0.1953, 0.1875, 0.711], ["Mg", 0.5504, 0.3785, 0.6837], ["O", 0.5565, 0.4255, 0.5244], ["Al", 0.9544, 0.5108, 0.9351], ["O", 0.1669, 0.8976, 0.6988], ["O", 0.5721, 0.6647, 0.7461], ["Mg", 0.5525, 0.723, 0.8672], ["O", 0.5661, 0.2123, 0.6572], ["Mg", 0.552, 0.8089, 0.7823], ["Mg", 0.228, 0.113, 0.8418], ["O", 0.8061, 0.6686, 0.7339], ["O", 0.9504, 0.4998, 0.6831], ["O", 0.6859, 0.7669, 0.8293], ["O", 0.5893, 0.565, 0.897], ["Mg", 0.3141, 0.9453, 0.9132], ["Al", 0.5506, 0.0036, 0.5481], ["Al", 0.899, 0.7954, 0.7265], ["O", 0.278, 0.6942, 0.7047], ["O", 0.745, 0.227, 0.495], ["Al", 0.6747, 0.6294, 0.7078], ["O", 0.4916, 0.9802, 0.8077], ["O", 0.8207, 0.5501, 0.9065], ["O", 0.0344, 0.7164, 0.7366], ["Al", 0.1852, 0.1348, 0.5195], ["O", 0.8335, 0.5829, 0.6027], ["O", 0.2608, 0.2458, 0.6339], ["O", 0.1856, 0.4463, 0.6848]]}, "structure_after_r2scan": {"lattice_angstrom": [[11.361, 0.0, 0.0], [0.0, 11.361, 0.0], [0.0, 0.0, 31.729]], "sites_fractional": [["Ge", 0.9815, 0.0132, 0.4687], ["Ge", 0.2771, 0.2568, 0.4396], ["Ge", 0.0049, 0.4787, 0.4483], ["Ge", 0.2352, 0.7815, 0.4408], ["Ge", 0.4569, 0.98, 0.4551], ["Ge", 0.7866, 0.2649, 0.4452], ["Ge", 0.4559, 0.4953, 0.4389], ["Ge", 0.7465, 0.7233, 0.4613], ["Ge", 0.1253, 0.3674, 0.4002], ["Ge", 0.3844, 0.1163, 0.3981], ["Ge", 0.1027, 0.9138, 0.4024], ["Ge", 0.3512, 0.6365, 0.3956], ["Ge", 0.6302, 0.386, 0.4056], ["Ge", 0.8803, 0.1076, 0.4025], ["Ge", 0.6159, 0.8592, 0.4143], ["Ge", 0.8848, 0.6303, 0.4093], ["Ge", 0.996, 0.2419, 0.3582], ["Ge", 0.2492, 0.0004, 0.3565], ["Ge", 0.0036, 0.7569, 0.3609], ["Ge", 0.2425, 0.4947, 0.3554], ["Ge", 0.5106, 0.254, 0.3591], ["Ge", 0.7394, 0.9897, 0.3622], ["Ge", 0.5004, 0.7518, 0.3595], ["Ge", 0.7574, 0.5079, 0.3608], ["Ge", 0.125, 0.125, 0.3133], ["Ge", 0.375, 0.375, 0.3133], ["Ge", 0.125, 0.625, 0.3133], ["Ge", 0.375, 0.875, 0.3133], ["Ge", 0.625, 0.125, 0.3133], ["Ge", 0.875, 0.375, 0.3133], ["Ge", 0.625, 0.625, 0.3133], ["Ge", 0.875, 0.875, 0.3133], ["Ge", 0.0, 0.0, 0.2685], ["Ge", 0.25, 0.25, 0.2685], ["Ge", 0.0, 0.5, 0.2685], ["Ge", 0.25, 0.75, 0.2685], ["Ge", 0.5, 0.0, 0.2685], ["Ge", 0.75, 0.25, 0.2685], ["Ge", 0.5, 0.5, 0.2685], ["Ge", 0.75, 0.75, 0.2685], ["Ge", 0.125, 0.375, 0.2238], ["Ge", 0.375, 0.125, 0.2238], ["Ge", 0.125, 0.875, 0.2238], ["Ge", 0.375, 0.625, 0.2238], ["Ge", 0.625, 0.375, 0.2238], ["Ge", 0.875, 0.125, 0.2238], ["Ge", 0.625, 0.875, 0.2238], ["Ge", 0.875, 0.625, 0.2238], ["Ge", 0.0, 0.25, 0.179], ["Ge", 0.25, 0.0, 0.179], ["Ge", 0.0, 0.75, 0.179], ["Ge", 0.25, 0.5, 0.179], ["Ge", 0.5, 0.25, 0.179], ["Ge", 0.75, 0.0, 0.179], ["Ge", 0.5, 0.75, 0.179], ["Ge", 0.75, 0.5, 0.179], ["Ge", 0.125, 0.125, 0.1343], ["Ge", 0.375, 0.375, 0.1343], ["Ge", 0.125, 0.625, 0.1343], ["Ge", 0.375, 0.875, 0.1343], ["Ge", 0.625, 0.125, 0.1343], ["Ge", 0.875, 0.375, 0.1343], ["Ge", 0.625, 0.625, 0.1343], ["Ge", 0.875, 0.875, 0.1343], ["Ge", 0.9965, 0.0035, 0.084], ["Ge", 0.2612, 0.2391, 0.0921], ["Ge", 0.0084, 0.4993, 0.0897], ["Ge", 0.2441, 0.7521, 0.0861], ["Ge", 0.5069, 0.991, 0.0893], ["Ge", 0.7501, 0.2463, 0.0914], ["Ge", 0.4904, 0.5039, 0.0899], ["Ge", 0.7586, 0.7482, 0.0899], ["Ge", 0.137, 0.3616, 0.0495], ["Ge", 0.385, 0.1225, 0.0454], ["Ge", 0.114, 0.8694, 0.0346], ["Ge", 0.3614, 0.6177, 0.0404], ["Ge", 0.6168, 0.3688, 0.051], ["Ge", 0.8744, 0.1482, 0.0394], ["Ge", 0.6467, 0.8811, 0.0438], ["Ge", 0.8982, 0.6384, 0.044], ["Ge", 0.9866, 0.3202, 0.9954], ["Ge", 0.2612, 0.0015, 0.9996], ["Ge", 0.9642, 0.7672, 0.9731], ["Ge", 0.2184, 0.4863, 0.9922], ["Ge", 0.507, 0.251, 0.9998], ["Ge", 0.723, 0.0592, 0.99], ["Ge", 0.5442, 0.707, 0.0112], ["Ge", 0.7596, 0.495, 0.0188], ["O", 0.6975, 0.0061, 0.5438], ["Al", 0.4528, 0.4534, 0.5759], ["Al", 0.2341, 0.3061, 0.6844], ["O", 0.7894, 0.8176, 0.5007], ["O", 0.9426, 0.5856, 0.8012], ["Mg", 0.5837, 0.0983, 0.7784], ["Al", 0.5407, 0.2455, 0.6034], ["Al", 0.0628, 0.8584, 0.8847], ["O", 0.8517, 0.0397, 0.8102], ["O", 0.0242, 0.2435, 0.9489], ["O", 0.6541, 0.953, 0.9523], ["Mg", 0.1909, 0.6438, 0.9108], ["O", 0.9778, 0.8919, 0.9332], ["Mg", 0.7198, 0.8415, 0.6463], ["Mg", 0.7628, 0.6451, 0.7984], ["O", 0.0661, 0.0114, 0.8686], ["Al", 0.7945, 0.035, 0.759], ["O", 0.1782, 0.2701, 0.878], ["Al", 0.8039, 0.9133, 0.9276], ["O", 0.1526, 0.2588, 0.552], ["O", 0.6749, 0.9449, 0.7773], ["Al", 0.764, 0.1452, 0.5464], ["Mg", 0.6842, 0.3503, 0.7765], ["O", 0.8684, 0.3993, 0.5399], ["Al", 0.2777, 0.6435, 0.8137], ["O", 0.227, 0.704, 0.5478], ["O", 0.4146, 0.348, 0.8742], ["Mg", 0.2832, 0.8621, 0.5375], ["Mg", 0.2719, 0.3938, 0.8344], ["O", 0.4199, 0.6961, 0.8222], ["Mg", 0.0114, 0.005, 0.5792], ["Al", 0.2249, 0.8139, 0.7409], ["Al", 0.5054, 0.7582, 0.5887], ["Al", 0.5591, 0.576, 0.5154], ["O", 0.627, 0.1774, 0.9741], ["Al", 0.5154, 0.8918, 0.9458], ["O", 0.3341, 0.8815, 0.4712], ["O", 0.6555, 0.8115, 0.5866], ["O", 0.3003, 0.4713, 0.5885], ["Al", 0.9667, 0.1042, 0.8357], ["O", 0.5222, 0.609, 0.5681], ["O", 0.4096, 0.2872, 0.5691], ["Al", 0.7626, 0.8854, 0.8215], ["O", 0.5365, 0.3978, 0.7487], ["O", 0.4422, 0.1322, 0.7437], ["O", 0.7167, 0.1604, 0.7437], ["O", 0.5821, 0.1247, 0.8776], ["O", 0.9035, 0.8006, 0.667], ["Mg", 0.7082, 0.1487, 0.6817], ["O", 0.6465, 0.5861, 0.9938], ["O", 0.92, 0.1982, 0.8772], ["Mg", 0.0216, 0.5664, 0.8528], ["O", 0.1988, 0.8129, 0.9053], ["Mg", 0.2118, 0.068, 0.6632], ["Al", 0.5054, 0.0528, 0.6498], ["Mg", 0.9362, 0.7155, 0.6072], ["O", 0.0908, 0.4923, 0.4935], ["Al", 0.01, 0.7317, 0.7954], ["Mg", 0.9204, 0.5448, 0.7423], ["O", 0.2879, 0.2744, 0.7887], ["O", 0.8976, 0.8739, 0.5809], ["Al", 0.6863, 0.4881, 0.8747], ["O", 0.9965, 0.4423, 0.893], ["Mg", 0.6867, 0.6558, 0.9384], ["O", 0.67, 0.2417, 0.5727], ["Mg", 0.4462, 0.2538, 0.5097], ["O", 0.9953, 0.6249, 0.5539], ["O", 0.3633, 0.3566, 0.7079], ["Al", 0.1772, 0.1775, 0.7667], ["O", 0.0132, 0.4029, 0.6083], ["O", 0.2864, 0.5272, 0.9441], ["Mg", 0.7082, 0.3697, 0.5341], ["Al", 0.0335, 0.2957, 0.8949], ["O", 0.6688, 0.5042, 0.8195], ["O", 0.8204, 0.4026, 0.7469], ["O", 0.1913, 0.0574, 0.9537], ["Al", 0.0519, 0.4921, 0.6517], ["O", 0.6706, 0.3356, 0.8844], ["O", 0.8075, 0.7794, 0.9601], ["O", 0.1267, 0.7202, 0.4721], ["O", 0.1675, 0.9958, 0.5449], ["O", 0.6265, 0.7009, 0.6596], ["O", 0.5352, 0.7431, 0.9563], ["O", 0.6891, 0.6003, 0.4884], ["O", 0.4472, 0.5987, 0.4797], ["Mg", 0.0171, 0.0705, 0.9338], ["Al", 0.2571, 0.3175, 0.5875], ["O", 0.0161, 0.6536, 0.9385], ["Mg", 0.7477, 0.1764, 0.8985], ["Mg", 0.3752, 0.8171, 0.6773], ["Mg", 0.9894, 0.9595, 0.6782], ["O", 0.4202, 0.3128, 0.9592], ["Al", 0.4768, 0.0198, 0.8626], ["O", 0.092, 0.6357, 0.6336], ["Al", 0.8137, 0.3977, 0.692], ["Mg", 0.4417, 0.4627, 0.921], ["O", 0.7827, 0.9137, 0.8753], ["O", 0.3407, 0.0811, 0.8801], ["O", 0.4942, 0.0665, 0.5008], ["Al", 0.3718, 0.0108, 0.7667], ["Mg", 0.6636, 0.5557, 0.6255], ["O", 0.8743, 0.9567, 0.7225], ["Mg", 0.0897, 0.7313, 0.6833], ["O", 0.6766, 0.4811, 0.6834], ["O", 0.373, 0.8704, 0.7431], ["Mg", 0.2844, 0.5248, 0.7219], ["O", 0.3178, 0.5176, 0.7835], ["O", 0.854, 0.419, 0.9774], ["O", 0.2019, 0.5635, 0.8548], ["O", 0.3895, 0.36, 0.4585], ["O", 0.0429, 0.0698, 0.636], ["Al", 0.4254, 0.2859, 0.7584], ["O", 0.505, 0.0853, 0.5938], ["O", 0.0191, 0.7454, 0.8525], ["O", 0.3851, 0.9377, 0.9703], ["O", 0.6439, 0.9913, 0.6628], ["O", 0.8253, 0.2653, 0.6629], ["Al", 0.1136, 0.6361, 0.5198], ["O", 0.5436, 0.4106, 0.618], ["O", 0.0646, 0.4655, 0.9748], ["O", 0.1786, 0.7491, 0.7901], ["O", 0.8718, 0.8094, 0.7895], ["O", 0.2912, 0.1806, 0.4885], ["O", 0.455, 0.8675, 0.5513], ["O", 0.3866, 0.7381, 0.6231], ["Mg", 0.502, 0.542, 0.785], ["Al", 0.922, 0.5003, 0.5747], ["Mg", 0.9896, 0.2882, 0.5252], ["O", 0.9106, 0.3536, 0.4595], ["O", 0.2325, 0.0398, 0.7852], ["O", 0.9114, 0.1514, 0.5628], ["O", 0.5491, 0.2511, 0.8058], ["Al", 0.5459, 0.2704, 0.8597], ["Al", 0.767, 0.8655, 0.5527], ["Mg", 0.9548, 0.2301, 0.6223], ["Mg", 0.3211, 0.2334, 0.9114], ["O", 0.4754, 0.8873, 0.8926], ["O", 0.3713, 0.989, 0.662], ["Mg", 0.2522, 0.638, 0.6033], ["O", 0.832, 0.0667, 0.9457], ["O", 0.0656, 0.1816, 0.8047], ["O", 0.0545, 0.1486, 0.4848], ["O", 0.1726, 0.1865, 0.7122], ["Mg", 0.5298, 0.3755, 0.684], ["O", 0.5454, 0.4223, 0.5262], ["Al", 0.9325, 0.515, 0.936], ["O", 0.145, 0.8974, 0.7004], ["O", 0.5455, 0.6614, 0.7448], ["Mg", 0.529, 0.7253, 0.8661], ["O", 0.5486, 0.208, 0.6589], ["Mg", 0.527, 0.8064, 0.7812], ["Mg", 0.2036, 0.1141, 0.8431], ["O", 0.7807, 0.6693, 0.7339], ["O", 0.9301, 0.498, 0.6837], ["O", 0.6582, 0.7623, 0.8271], ["O", 0.5669, 0.5715, 0.8985], ["Mg", 0.2929, 0.9463, 0.9151], ["Al", 0.5391, 0.9972, 0.5506], ["Al", 0.8759, 0.7949, 0.7272], ["O", 0.257, 0.6933, 0.706], ["O", 0.7389, 0.2224, 0.496], ["Al", 0.651, 0.6275, 0.7072], ["O", 0.4691, 0.9833, 0.8098], ["O", 0.798, 0.5537, 0.9083], ["O", 0.0104, 0.7147, 0.7373], ["Al", 0.1752, 0.1329, 0.5211], ["O", 0.8172, 0.5797, 0.6028], ["O", 0.2458, 0.2418, 0.635], ["O", 0.1646, 0.4437, 0.6851]]}, "definitions": "The barrier for holes is the channel's valence edge less the insulator's, and that for electrons is the insulator's conduction edge less the channel's. By our own rule, the glass's valence edge passes over one filled level for every 20 anions, which in oxides usually puts it 0.2 to 0.7 eV under the highest, and with nitrogen can put it further. Its conduction edge passes over up to as many empty levels that are spread over fewer than ten atoms.", "run_times": ["r²SCAN and HSE06 on the channel's crystal in our DFT code (8 atoms): 44 s on 16 vCPUs (Intel Xeon).", "melt, quench and vibrations of the glass with PET-MAD, 6 runs (126 atoms): 1,269 to 2,663 s each on 4 vCPUs (AMD EPYC, Intel Xeon).", "r²SCAN relaxation of the glass in our DFT code, 6 runs (126 atoms): 90 to 244 s each on 16 vCPUs (AMD EPYC, Intel Xeon).", "levels of the glass in our DFT code, once with HSE06 and twice with dielectric-dependent PBE0, 6 runs (126 atoms): 185 to 324 s each on 16 vCPUs (AMD EPYC).", "melt and quench of the insulator on the channel with PET-MAD, 10 runs (257 atoms): 629 to 1,171 s each on 16 vCPUs (AMD EPYC, Intel Xeon).", "r²SCAN relaxation of the stack in our DFT code, 10 runs (257 atoms): 228 to 508 s each on 16 vCPUs (AMD EPYC, Intel Xeon)."]}